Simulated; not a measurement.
{"formula": "Tm4O4(BO3)Cl", "space_group": "P2_1/c", "property": "point defect", "of": {"defect": "Ni on Tm's site", "site": ["Tm", "4e", 0.0722, 0.6169, 0.4067]}, "method": {"name": "r²SCAN supercell at one k-point, searched from several starting structures in PBEsol, corrected for its size, and set against HSE06's band edges", "program": "VASP 6.6.1, with our DFT code for the band edges and the permittivity, and pydefect 0.10.1 for the correction", "known_error": "Twenty-nine levels of Ti to Cu, nearly all in tetrahedral semiconductors, were 0.2 eV from measured ones on average, but both in gaps of over 3.5 eV were 0.8 too high; formation energies were 0.5 eV off for Schottky and Frenkel pairs, nearly all in halides, and a like calculation of neutral oxygen vacancies was 0.8 eV off."}, "notes": ["Only the nearest neighbours are listed, so longer bonds may be left out.", "The remaining notes are on the crystal's structure and ground state.", "Tm is calculated as trivalent, with its 4f electrons held in the core, so their moment and levels are left out. Its PAW file is pslibrary's, regenerated with an added f projector that was set by agreement with VASP.", "Tm's empty 4f level may really lie below the conduction band, and narrow the gap.", "The gap in r²SCAN is usually too narrow, unless a real 4f level lies inside it."], "caution": "Some of these results are doubtful; see the notes after them.", "structure": {"cell": {"a": 8.403, "b": 7.875, "c": 11.953, "beta": 118.92}, "sites": [["Tm", "4e", 0.0677, 0.1403, 0.4184], ["Tm", "4e", 0.0722, 0.6169, 0.4067], ["Tm", "4e", 0.295, 0.1239, 0.7768], ["Tm", "4e", 0.3178, 0.6147, 0.7778], ["B", "4e", 0.3701, 0.1317, 0.0859], ["O", "4e", 0.04, 0.1226, 0.5971], ["O", "4e", 0.0765, 0.6205, 0.5928], ["O", "4e", 0.1809, 0.1176, 0.2825], ["O", "4e", 0.1874, 0.6374, 0.2716], ["O", "4e", 0.2705, 0.1091, 0.9559], ["O", "4e", 0.3869, 0.2072, 0.6334], ["O", "4e", 0.4415, 0.5022, 0.6674], ["Cl", "4e", 0.3802, 0.6552, 0.0293]], "relaxed_in": "r²SCAN", "starting_structure": "a calculated one from the Materials Project"}, "values": {"stable_charges": null, "transition_levels": null, "formation_energy_with_fermi_level_at_valence_band_top_eV": null, "formation_energy_with_fermi_level_in_mid_gap_eV": null}, "ground_state": {"method": "r²SCAN", "program": "our DFT code", "energy_above_hull_meV_per_atom": 2, "magnetic_order_without_4f_moments": "none"}, "notes_on_the_results": {"notes": ["Charges from +3 to −3 were calculated, in a supercell of 104 atoms whose images lie 11.5 Å apart. There, at one mean-value k-point, away from Γ, VASP relaxed 38 defect structures with PBEsol, and then, with r²SCAN, the best at each charge that the defect held. A relaxation stops, often at its first step in the second functional, once it is predicted to gain under 4 meV more in the first or 8 meV in the second, and that gain is counted. One that runs out of steps may have up to 50 meV left. The size correction (after Kumagai and Oba) uses a static permittivity of 9.2 to 12.7 by axis. Of three sites it is on the one that is lowest at a charge of −1, by 0.18 and 0.25 eV in PBEsol. Its other charges were started only there, and on another site its levels may differ. Of the four sites that Tm has, only three were calculated.", "The band edges are HSE06's, by our DFT code, 6.5 eV apart. Aligned by the mean electrostatic potential, HSE06's valence-band top lies 0.73 eV below r²SCAN's, and its conduction-band bottom 0.27 eV above r²SCAN's, whose gap is 5.53 eV with the supercell's settings. The 4f electrons of Tm are held in the core, so any band edge, level or trapping that they would bring is left out. Unless it is said below, a deep level stays put while those edges move, so its depth changes by that edge's shift.", "The defect's levels aren't settled, since at a charge of −3 a run didn't finish or didn't settle.", "The study goes on without counting those runs of the defect, so none of the numbers below is settled. As the Fermi level rises through the gap, the defect's charge goes from +3 to +2, then 0, then −1, then −2, then −3. (+3/+2) lies 0.29 eV above the valence-band top and 6.25 eV below the conduction-band bottom. (+2/0) lies 0.99 eV above the valence-band top and 5.54 eV below the conduction-band bottom. It takes more than one electron at once, but there the charge +1 lies 0.02 eV higher, so near that a negative U isn't shown. (0/−1) lies 2.19 eV above the valence-band top and 4.34 eV below the conduction-band bottom. (−1/−2) lies 4.29 eV above the valence-band top and 2.25 eV below the conduction-band bottom. (−2/−3) lies 5.77 eV above the valence-band top and 0.76 eV below the conduction-band bottom.", "At a charge of −1, with two unpaired electrons and 86% of the atoms' spin on one Ni, it has 5 O at 2.08 to 2.32 Å, where Tm had 6 O at 2.21 to 2.31 Å and 1 Cl at 2.90 Å (of which 1 O is now 2.59 Å away and 1 Cl is now 3.20 Å away). At a charge of −2, with one unpaired electron and 83% of the atoms' spin on one Ni, it has 4 O at 2.00 to 2.09 Å, where Tm had 6 O at 2.21 to 2.31 Å and 1 Cl at 2.90 Å (of which 2 O are now 3.12 to 3.32 Å away and 1 Cl is now 3.70 Å away), and lies 0.9 Å off the site. At a charge of 0, with one unpaired electron and 79% of the atoms' spin on one Ni, it has 4 O at 1.83 to 1.90 Å, where Tm had 6 O at 2.21 to 2.31 Å and 1 Cl at 2.90 Å (of which 2 O are now 3.05 to 3.14 Å away and 1 Cl is now 3.61 Å away), and lies 0.8 Å off the site. At a charge of −3, it has 2 O at 1.85 to 1.89 Å and 1 Cl at 2.77 Å, where Tm had 6 O at 2.21 to 2.31 Å and 1 Cl at 2.90 Å (of which 4 O are now 2.68 to 3.80 Å away), and lies 1.4 Å off the site. At a charge of +2, with three unpaired electrons and 65% of the atoms' spin on one Ni, it has 4 O at 1.87 to 2.03 Å and 1 Cl at 2.69 Å, where Tm had 6 O at 2.21 to 2.31 Å and 1 Cl at 2.90 Å (of which 2 O are now 2.67 to 2.80 Å away), and lies 0.5 Å off the site, and one O atom has moved 1.3 Å towards the defect's site, and two O have formed a bond of 1.46 Å.", "Formation energy, not settled: 1.09 eV with the Fermi level in mid-gap (−0.10 eV at the valence-band top and −5.18 eV at the conduction-band bottom), under the conditions of growth that favour the defect most, with chemical potentials, counted from the elements at 0 K, of −0.97 eV for Ni and −8.00 eV for Tm, in equilibrium with Cl₂ gas at 1000 K and 1 bar, solid TmOCl from the Materials Project and solid NiO from the Materials Project. Where the energy is below zero, the defect would form until it had moved the Fermi level. The competing phases have Tm only as trivalent, so a real phase with another valence could raise the defect's least cost. These energies put the crystal 2 meV per atom above its competing phases of other formulas, which is within the functional's error, so it is taken as level with them, which narrows the chemical potentials' range or fixes them.", "At a charge of −2 the defect can capture a hole from the valence-band top, which frees 4.29 eV. Its luminescence isn't settled, since its levels aren't, so these numbers are only for information. The atoms then move, by 7.0 amu^½ Å in mass-weighted distance, and give 1.32 eV to phonons, so the emission peaks at 2.96 eV. Of that relaxation, 0.36 eV is the correction for the cell's size, mostly for the ions' polarisation beyond it. The motion and its forces are only those within the cell. By the forces that set off that motion, the phonons' mean energy is 56 meV, and so the Huang–Rhys factor is 24. That makes the band 0.64 eV wide at half its height in the cold, and 0.72 eV at 300 K. The two states' parabolas cross 1.7 eV up, which is the classical barrier to capture without light. Any error in HSE06's gap passes into these energies.", "At a charge of −3 at least one starting structure didn't settle, or rearranged the whole cell, and is left out. Where Ni has a partly filled d or f shell, its levels are less sure, since r²SCAN misplaces such a shell. The spin isn't settled, since with four unpaired electrons the charge of +3 lies only about 0.09 eV higher than with none; and with three unpaired electrons the charge of 0 lies only about 0.15 eV higher than with one; and with no unpaired electrons the charge of −1 lies only about 0.07 eV higher than with two. That near the valence-band top, and at so high a charge, (+3/+2) may not lie in the gap at all, given the error of the correction for the cell's size."]}, "run_times": {"this_property": ["Our DFT code, r²SCAN single point (52 atoms, 18 k-points): 16 s on 16 vCPUs (AMD EPYC).", "Our DFT code, HSE06 single point with band energies (52 atoms, 12 k-points, bands at 1 k-point): 3.5 min on 32 vCPUs (AMD EPYC).", "Our DFT code, r²SCAN single point with band energies (52 atoms, 30 k-points, bands at 4 k-points): 17 s on 16 vCPUs (AMD EPYC).", "Our DFT code, r²SCAN DFPT Γ-point phonons, permittivity and Born charges with their ground state (52 atoms, 18 k-points, 32-point k-mesh for the field's response in a reduced basis): 62 min on 16 vCPUs (AMD EPYC).", "pydefect, finite-size charge corrections, 48 runs: 2 to 5 s each on 4 vCPUs, summing to 1.9 min.", "Its runs, timed or not, include those on the perfect crystal, and any on an element, but not those behind its hull of competing phases."]}}